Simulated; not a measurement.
{"formula": "LiNpF6", "space_group": "C2/m", "property": "magnetic ground state among collinear orders", "method": {"name": "r²SCAN+U (U = 1 eV on Np)", "program": "dft", "known_error": "Our tests don't give its error for the magnetic order of a compound of Np or Pu, and it can choose the wrong order, or give one to a crystal that really has none."}, "notes": ["The moments are spins alone, and a site's is that within a sphere whose radius is about 0.4 of its atom's shortest bond.", "The values with spin–orbit coupling rest on a further run, with no atom moved and the spins started along c. All the others leave it out. A small change in an actinide's spin doesn't show that the coupling matters little.", "The moments on neptunium are the spins alone, without the orbital moment, which opposes the spin and is usually as large or larger. The real moments on neptunium, and their order, may be quite different, or they may vanish.", "With spin–orbit coupling a gap in r²SCAN+U is usually too narrow, so it needn't be nearer the real one than the gap without."], "caution": "Some of these results are doubtful; see the notes after them.", "structure": {"cell": {"a": 9.469, "b": 5.722, "c": 5.513, "beta": 124.17}, "sites": [["Li", "2a", 0, 0, 0], ["Np", "2d", 0, 0.5, 0.5], ["F", "4i", 0.2448, 0, 0.354], ["F", "8j", 0.0571, 0.2479, 0.8115]], "relaxed_in": "r²SCAN+U (U = 1 eV on Np)", "starting_structure": "a calculated one, made by putting other elements into a structure from the Materials Project or the Crystallography Open Database and relaxing it with the learned potential PET-OMat"}, "values": {"magnetic_order": "ferromagnetic", "kind_of_order_is_decided_in_this_method": false, "net_moment_μB_per_formula_unit": 2.0, "magnetisation_T": 0.19, "site_moments_μB": {"Np": 1.78}, "with_spin_orbit": {"sizes_of_spin_moments_μB": {"Np": 1.66}, "net_spin_moment_μB_per_formula_unit": 1.89}, "without_it_on_the_same_k_points": {"sizes_of_spin_moments_μB": {"Np": 1.78}, "net_spin_moment_μB_per_formula_unit": 2.0}}, "ground_state": {"method": "r²SCAN+U", "program": "dft", "energy_above_hull_meV_per_atom": 0}, "notes_on_the_results": {"notes": ["The lowest orders that were compared lie within 1 meV per magnetic atom of each other, so in this method the crystal would order only below about 10 K, if at all, unless other pairs of spins couple more strongly.", "The crystal's relaxation moved far from the starting structure.", "The crystal's relaxation began in space group Fm-3m with 8 atoms in the primitive cell, and didn't keep that symmetry.", "The magnetic order is undecided, since the lowest states are too close to rank with confidence. One of them has opposed spins and no net moment, and the values are for another.", "This is the lowest state found from seven collinear starts. With the full k-points, and relaxed only where that promised a gain, the best other state, in which the share of Np–Np pairs that are opposed is all at 5.51 Å and none at 5.53 Å, lies within 0.1 meV per Np of it. The gap depends on the order: in r²SCAN+U and on the same k-points, another state, with opposed spins and no net moment, has a gap that is 0.06 eV wider.", "The electrons with a U may settle in several states, and this is the lowest that a search found in this cell. The orbitals with a U have less symmetry than the starting structure, and the atoms were free to follow. An order of f orbitals can distort a crystal far more here than it really does."]}}